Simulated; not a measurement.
{"formula": "Ce2Ti2SiO9", "space_group": "C2/m", "property": "effective masses", "method": {"name": "r²SCAN+U without spin–orbit coupling or phonons, as the bare bands' conductivity masses, averaged over each edge's carriers at 300 K", "program": "The DFT code and BoltzTraP2 26.3.1"}, "notes": ["A carrier's mass is the harmonic mean over directions.", "The distance to the next band is the least at one k-point, among the states within 0.1 eV of the edge.", "The moments are held in their order, which a real crystal may have lost at 300 K. Another order, even of nearly the same energy, can halve or double a heavy mass.", "Values are capped at 50 mₑ. A heavier mass is only rough, and the interpolation's noise can make it far too light.", "These masses can depend strongly on the U, and with the same U two codes differed by a quarter in one of our tests. Real carriers in such a crystal may hop as small polarons, which are left out.", "Coordinates of k are in the reciprocal axes of the conventional cell.", "The remaining notes are on the crystal's structure and ground state.", "In our tests on UO₂, CeO₂ and CeF₃, the gap in r²SCAN+U was about 1 to 3 eV too narrow (against the measured gaps in Chen and Kaltsoyannis, J. Phys. Chem. C 126, 11426, 2022; Lukens et al., Chemical Science, 2023; and Itoh et al., Journal of Luminescence, 2009).", "r²SCAN+U can choose the wrong magnetic order, or give one to a crystal that really has none."], "caution": "Some of these results are doubtful; see the notes after them.", "structure": {"cell": {"a": 16.933, "b": 5.741, "c": 7.61, "beta": 111.17}, "sites": [["Ce", "4i", 0.1045, 0, 0.6929], ["Ce", "4i", 0.2102, 0, 0.3031], ["Ti", "4g", 0, 0.2422, 0], ["Ti", "4i", 0.4172, 0, 0.549], ["Si", "4i", 0.3371, 0, 0.0205], ["O", "4h", 0, 0.2759, 0.5], ["O", "4i", 0.0236, 0, 0.1796], ["O", "4i", 0.2427, 0, 0.8722], ["O", "4i", 0.3466, 0, 0.2391], ["O", "4i", 0.473, 0, 0.8137], ["O", "8j", 0.1183, 0.2576, 0.0154], ["O", "8j", 0.1614, 0.2586, 0.4816]], "relaxed_in": "r²SCAN+U (U = 1 eV on Ce and 1.4 eV on Ti)", "starting_structure": "a calculated one from the Materials Project"}, "values": {"electron_mass_mₑ": 2.5, "electron_masses_by_direction_mₑ": {"along b": 0.88, "at 4° from c": 33, "at 4° from the normal to the bc plane": "over 50"}, "electron_density_of_states_mass_mₑ": 5.2, "effective_density_of_conduction_states_at_300_K_per_cm3": 3e+20, "conduction_bottom_at": "Γ", "distance_to_the_next_conduction_band_of_its_spin_eV": 0.29, "hole_mass_mₑ": "over 50", "hole_masses_by_direction_mₑ": {"along b": "over 50", "along c": "over 50", "normal to the bc plane": "over 50"}, "hole_density_of_states_mass_mₑ": 27, "effective_density_of_valence_states_at_300_K_per_cm3": 3.5e+21, "valence_top_at": "zone-boundary point k = (0.5, 0.5, 0)", "distance_to_the_next_valence_band_of_its_spin_eV": 0.18}, "ground_state": {"method": "r²SCAN+U", "program": "dft", "energy_above_hull_meV_per_atom": 1, "magnetic_order": "antiferromagnetic", "kind_of_order_is_decided_in_this_method": false}, "notes_on_the_results": {"notes": ["Electrons, whose edge lies at Γ: 0.88 mₑ along b, 33.2 at 4° from c and 56 at 4° from the normal to the bc plane, with a harmonic mean of 2.55. Their density-of-states mass, with all bands and valleys, is 5.24 mₑ. At the edge's own wavevector, the next band of its spin lies 0.40 eV higher. Among the states within 0.1 eV of the edge, that vertical distance falls to about 0.29 eV.", "Holes, whose edge lies at the zone-boundary point k = (0.5, 0.5, 0): 100 mₑ along b, 130 along c and 3000 normal to the bc plane, with a harmonic mean of 170. Their density-of-states mass, with all bands and valleys, is 26.8 mₑ. At the edge's own wavevector, the next band of its spin lies 0.21 eV lower. Among the states within 0.1 eV of the edge, that vertical distance falls to about 0.18 eV.", "The gap of these bands, 0.54 eV, is well under HSE06's, 2.04, so their edges may be other states than the real ones, or have other shapes.", "The conduction band may be cerium's 4f, which r²SCAN misplaces.", "The remaining notes are on the crystal's structure and ground state.", "The magnetic order is undecided, since the lowest states are too close to rank with confidence."], "on_the_method": {"known_error": "We have no test on magnets or on bands as narrow as its holes', whose masses depend strongly on the functional and the U, and whose real carriers often hop as small polarons."}}, "run_times": {"this_property": ["r²SCAN+U single point with band energies, 6 runs (28 atoms, 120 k-points, spin-polarised): from 2.9 min (bands at 50 k-points) to 5.9 min (bands at 320 k-points) on 16 vCPUs (AMD EPYC), summing to 27 min.", "BoltzTraP2, band interpolation and Boltzmann transport (28 atoms, 8 bands, 425 irreducible k-points): 5 s on 4 vCPUs (Intel Xeon).", "Together these used 7.3 vCPU-hours."]}}